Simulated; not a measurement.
{"formula": "RbYSi2O6", "space_group": "C2/c", "property": "relaxed structure and formation energy", "method": {"name": "r²SCAN", "program": "dft", "known_error": "On oxides and halides in our tests, it missed measured formation enthalpies by 0.07 eV per atom and volumes by 1% on average. Its competing phases and elements may have used any of our builds. Put on one zero, their energies agreed within 0.13 meV per atom in nine of ten, but about one magnetic run in fifty ended in another state."}, "notes": ["A learned potential took the relaxation's first steps, and DFT finished it. No distortion of lower symmetry was looked for, except any that an order of spins or orbitals brings, so the crystal may be unstable against one.", "The hull is built from a list of measured and predicted phases of these elements, in the same method. Most of those were relaxed by a learned potential and then loosely by DFT, which in a few left the potential's cell as it was.", "In our tests the cohesive energies of 22 transition metals missed by 0.4 eV per atom on average, and a compound carries its elements' errors in proportion.", "A label such as O1 counts that element's sites, in the structure's order.", "The formation energy is relative to bcc Rb, hcp Y (ferromagnetic in r²SCAN, unlike the real metal; the moments lower that metal by about 40 meV per Y atom), diamond Si and O₂ molecules.", "Our list of phases has no other structure of this formula, so none was compared.", "The gap in r²SCAN is typically 20 to 30% too narrow, by our tests."], "structure": {"cell": {"a": 10.26, "b": 9.922, "c": 5.44, "beta": 101.5}, "sites": [["Rb", "4e", 0, 0.1808, 0.25], ["Y", "4e", 0, 0.616, 0.25], ["Si", "8f", 0.2202, 0.0812, 0.7966], ["O", "8f", 0.1186, 0.4322, 0.1388], ["O", "8f", 0.1523, 0.2265, 0.7473], ["O", "8f", 0.168, 0.0084, 0.0354]], "relaxed_in": "r²SCAN", "before_relaxation": {"source": "a calculated one from the Alexandria database", "space_group": "C2/c", "cell": {"a": 10.409, "b": 9.993, "c": 5.515, "beta": 101.85}, "sites": [["Rb", "4e", 0, 0.1788, 0.25], ["Y", "4e", 0, 0.6164, 0.25], ["Si", "8f", 0.2211, 0.0813, 0.797], ["O", "8f", 0.118, 0.4316, 0.1377], ["O", "8f", 0.1512, 0.2258, 0.7464], ["O", "8f", 0.1696, 0.0084, 0.0353]]}}, "values": {"formation_energy_eV_per_atom": -3.134, "energy_above_hull_meV_per_atom": 22, "cohesive_energy_eV_per_atom": 6.26, "band_gap_eV": 5.75, "gap_is_direct": true, "least_direct_gap_eV": 5.75, "density_g_per_cm3": 4.0, "volume_Å3_per_atom": 13.57, "magnetic_order": "none", "dimensions_of_bonding": 3, "is_polar": false, "nearest_neighbours_Å": {"Si–O": 1.6, "Y–O": 2.21, "Rb–O": 2.8}, "neighbours": {"Rb": "8 O at 2.80 to 2.89 Å [2 more O at 3.44 Å]", "Y": "6 O (2 at 2.21, 2 at 2.27 and 2 at 2.34 Å) [YO₆ octahedron, angles 77 to 113°]", "Si": "4 O (1 at 1.60, 1 at 1.63 and 2 at 1.67 Å) [SiO₄ tetrahedron, angles 106 to 120°]", "O1": "1 Si at 1.63 Å, 2 Y at 2.27 and 2.34 Å and 1 Rb at 2.89 Å", "O2": "1 Si at 1.60 Å, 1 Y at 2.21 Å and 1 Rb at 2.88 Å", "O3": "2 Si at 1.67 Å (143° apart) and 2 Rb at 2.80 and 2.84 Å"}, "shortest_distances_of_other_pairs_Å": {"Si–Si": 3.16, "Rb–Y": 3.39, "Y–Si": 3.41, "Rb–Si": 3.42, "Y–Y": 3.56}, "lowest_mixture_of_other_formulas": [{"formula": "Y2Si2O7", "space_group": "C2/m", "share_of_atoms": 0.55, "formation_energy_eV_per_atom": -3.505, "structure_is_from": "the Materials Project"}, {"formula": "Rb2Si2O5", "space_group": "P2_1/c", "share_of_atoms": 0.45, "formation_energy_eV_per_atom": -2.729, "structure_is_by_analogy": true}], "energy_above_that_mixture_meV_per_atom": 22}, "notes_on_the_results": {"notes": ["Through its 6 O, Y shares edges with 2 Y, and corners with 6 Si. Through its 4 O, Si shares corners with 3 Y and 2 Si (Si–O–Si 143°). That count leaves out Rb.", "No moments survive from a start with parallel spins.", "The band gap is direct, at Γ. The valence bands are as high at the zone-boundary point k = (1, 0, 0), to within 0.01 eV. Here k is in the reciprocal axes of the conventional cell."]}, "run_times": {"relaxation_and_ground_state": ["The learned potential PET-MAD, first guess at the structure, which DFT may not use (20 atoms): 17 s on 4 vCPUs (AMD EPYC).", "r²SCAN single point (20 atoms, 40 k-points, spin-polarised): 32 s on 4 vCPUs (Intel Xeon).", "r²SCAN single point (20 atoms, 144 k-points): 5 s on 16 vCPUs (AMD EPYC).", "r²SCAN relaxation (20 atoms, 40 k-points, 6 steps): 6 s on 16 vCPUs (Intel Xeon).", "r²SCAN single point with band energies (20 atoms, 40 k-points, bands at 90 k-points): 6 s on 16 vCPUs (AMD EPYC).", "r²SCAN single point with band energies (20 atoms, 40 k-points, bands at 20 k-points): 15 s on 4 vCPUs (Intel Xeon).", "Together these used 8.8 vCPU-minutes."]}}